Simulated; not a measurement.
{"formula": "Na2S2", "space_group": "P-62m", "property": "spin–orbit splittings at the band edges", "method": {"name": "r²SCAN with spin–orbit coupling", "program": "dft", "known_error": "In our tests on 11 semiconductors with no atom heavier than tellurium, r²SCAN's split-off energies were typically 5% under the measured ones (in Carrier and Wei, arXiv:cond-mat/0403409), while its gaps are usually too narrow, and its spin splittings have had only one test against measurement (Sakano et al., arXiv:1205.3005)."}, "notes": ["The bands, and so the gap, were made self-consistent with spin–orbit coupling, with no atom moved.", "The remaining notes are on the crystal's structure and ground state.", "The gap in r²SCAN is typically 20 to 30% too narrow, by our tests."], "values": {"r²SCAN_gap_without_the_coupling_eV": 1.19, "r²SCAN_gap_with_the_coupling_eV": 1.16, "valence_top_at": "Γ", "conduction_bottom_at": "A", "valence_spin_splitting_meV": 0, "valence_spin_splitting_coefficient_α_eV_Å": "under 0.05", "conduction_spin_splitting_meV": 0, "conduction_spin_splitting_coefficient_α_eV_Å": "under 0.05"}, "structure": {"cell": {"a": 7.587, "c": 5.364}, "sites": [["Na", "3f", 0.3102, 0, 0], ["Na", "3g", 0.644, 0, 0.5], ["S", "2e", 0, 0, 0.3016], ["S", "4h", "1/3", "2/3", 0.1999]], "relaxed_in": "r²SCAN", "starting_structure": "a calculated one from the Materials Project"}, "ground_state": {"method": "r²SCAN", "program": "dft", "energy_above_hull_meV_per_atom": 0, "magnetic_order": "none"}, "notes_on_the_results": {"notes": ["Without the coupling, neither edge is a threefold level that lies clear of the other bands, so no split-off energy is given.", "Spins at the valence edge: the band's two branches lie within 1 meV of each other. Near Γ they have no splitting that is linear in k, or one with a coefficient under 0.05 eV Å.", "Spins at the conduction edge: the band's two branches lie within 1 meV of each other. Near A they have no splitting that is linear in k, or one with a coefficient under 0.05 eV Å."]}, "run_times": {"this_property": ["r²SCAN+SOC single point with band energies (12 atoms, 45 k-points, with a search for the band edges over many further k-points): 22 s on 16 vCPUs (AMD EPYC)."]}}